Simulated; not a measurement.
{"formula": "LaPt2B", "space_group": "P6_222", "property": "shifts of the vibrations at Γ with pressure", "method": {"name": "harmonic modes at Γ, from force constants by perturbation theory in r²SCAN, in cells with 2% less and more volume, with the shape and atoms relaxed", "program": "The DFT code, with our own scripts for the modes and their slopes", "known_error": "In our only test on a metal, Sb, the slope was nearly twice the measured one, while in 14 insulators without moments, half of 62 measured slopes, all under 10 cm⁻¹ per GPa, were met within 0.4."}, "notes": ["A Grüneisen parameter is −d ln ν/d ln V, and a slope is that times the frequency over the bulk modulus, both at zero pressure and 0 K.", "Under 50 cm⁻¹ neither a Grüneisen parameter nor a slope counts as a value, since a small error in the forces can change them much.", "In our tests, two codes' Grüneisen parameters differed by up to 0.15 for lines above 170 cm⁻¹, and mostly by up to 0.4 for those from 90 to 150, and none under 90 was compared. For a line near 90 cm⁻¹ that pressure softens fast, they were −5.9 and −4.4.", "In our tests on 20 non-magnetic metals in r²SCAN, 1.5 times the k-points along each axis changed the highest line's Grüneisen parameter by 3% or less in 18, and by 10 and 14% in the other two.", "The k-points can move a metal's low modes far: in our tests a denser mesh raised one by half in one metal, and made a large imaginary one real in another.", "The values leave out spin–orbit coupling."], "caution": "Some of these results are doubtful; see the notes after them.", "structure": {"cell": {"a": 5.553, "c": 7.978}, "sites": [["La", "3c", 0.5, 0, 0], ["Pt", "6i", 0.1544, 0.3088, 0], ["B", "3d", 0.5, 0, 0.5]], "relaxed_in": "r²SCAN", "starting_structure": "a measured one from the Crystallography Open Database"}, "values": {"highest_mode_slope_cm-1_per_GPa": 6.1, "highest_mode_gruneisen_parameter": 1.35, "least_gruneisen_parameter_of_modes_from_50_cm-1": 0.3, "modes": [{"frequency_cm-1": 49, "symmetry": "E1", "allowed_in": "Raman and infrared", "gruneisen_parameter": null, "slope_cm-1_per_GPa": null, "kinetic_energy_and_motion": "Pt 86%"}, {"frequency_cm-1": 64, "symmetry": "B1", "allowed_in": "neither Raman nor infrared", "gruneisen_parameter": 2.5, "slope_cm-1_per_GPa": 1.2, "kinetic_energy_and_motion": "Pt 81%, La 18%"}, {"frequency_cm-1": 73, "symmetry": "E2", "allowed_in": "Raman", "gruneisen_parameter": 5.1, "slope_cm-1_per_GPa": 2.8, "kinetic_energy_and_motion": "Pt 98%"}, {"frequency_cm-1": 77, "symmetry": "A2", "allowed_in": "infrared", "gruneisen_parameter": 0.3, "slope_cm-1_per_GPa": 0.2, "kinetic_energy_and_motion": "Pt 76%, La 22%"}, {"frequency_cm-1": 89, "symmetry": "B2", "allowed_in": "neither Raman nor infrared", "gruneisen_parameter": 0.5, "slope_cm-1_per_GPa": 0.3, "kinetic_energy_and_motion": "Pt 84%, La 16%"}, {"frequency_cm-1": 91, "symmetry": "B1", "allowed_in": "neither Raman nor infrared", "gruneisen_parameter": 2.8, "slope_cm-1_per_GPa": 1.9, "kinetic_energy_and_motion": "Pt 88%"}, {"frequency_cm-1": 92, "symmetry": "E2", "allowed_in": "Raman", "gruneisen_parameter": 1.0, "slope_cm-1_per_GPa": 0.7, "kinetic_energy_and_motion": "Pt 94%"}, {"frequency_cm-1": 106, "symmetry": "E1", "allowed_in": "Raman and infrared", "gruneisen_parameter": 1.4, "slope_cm-1_per_GPa": 1.1, "kinetic_energy_and_motion": "Pt 94%"}, {"frequency_cm-1": 108, "symmetry": "A1", "allowed_in": "Raman", "gruneisen_parameter": 3.1, "slope_cm-1_per_GPa": 2.5, "kinetic_energy_and_motion": "Pt 100%"}, {"frequency_cm-1": 111, "symmetry": "A2", "allowed_in": "infrared", "gruneisen_parameter": 2.1, "slope_cm-1_per_GPa": 1.7, "kinetic_energy_and_motion": "La 53%, Pt 47%"}, {"frequency_cm-1": 111, "symmetry": "B1", "allowed_in": "neither Raman nor infrared", "gruneisen_parameter": 3.0, "slope_cm-1_per_GPa": 2.4, "kinetic_energy_and_motion": "La 72%, Pt 27%"}, {"frequency_cm-1": 112, "symmetry": "E1", "allowed_in": "Raman and infrared", "gruneisen_parameter": 1.7, "slope_cm-1_per_GPa": 1.4, "kinetic_energy_and_motion": "La 81%, Pt 19%"}, {"frequency_cm-1": 123, "symmetry": "E2", "allowed_in": "Raman", "gruneisen_parameter": 1.5, "slope_cm-1_per_GPa": 1.4, "kinetic_energy_and_motion": "La 71%, Pt 28%"}, {"frequency_cm-1": 123, "symmetry": "E1", "allowed_in": "Raman and infrared", "gruneisen_parameter": 2.6, "slope_cm-1_per_GPa": 2.4, "kinetic_energy_and_motion": "La 75%, Pt 25%"}, {"frequency_cm-1": 127, "symmetry": "B2", "allowed_in": "neither Raman nor infrared", "gruneisen_parameter": 1.1, "slope_cm-1_per_GPa": 1.1, "kinetic_energy_and_motion": "La 83%, Pt 16%"}, {"frequency_cm-1": 142, "symmetry": "E2", "allowed_in": "Raman", "gruneisen_parameter": 1.8, "slope_cm-1_per_GPa": 1.9, "kinetic_energy_and_motion": "Pt 78%, La 22%"}, {"frequency_cm-1": 408, "symmetry": "E1", "allowed_in": "Raman and infrared", "gruneisen_parameter": 0.77, "slope_cm-1_per_GPa": 2.3, "kinetic_energy_and_motion": "B 98%"}, {"frequency_cm-1": 431, "symmetry": "B2", "allowed_in": "neither Raman nor infrared", "gruneisen_parameter": 0.83, "slope_cm-1_per_GPa": 2.7, "kinetic_energy_and_motion": "B 98%"}, {"frequency_cm-1": 499, "symmetry": "A2", "allowed_in": "infrared", "gruneisen_parameter": 1.22, "slope_cm-1_per_GPa": 4.5, "kinetic_energy_and_motion": "B 96%; stretches Pt–B"}, {"frequency_cm-1": 543, "symmetry": "E2", "allowed_in": "Raman", "gruneisen_parameter": 0.79, "slope_cm-1_per_GPa": 3.2, "kinetic_energy_and_motion": "B 98%; stretches Pt–B"}, {"frequency_cm-1": 571, "symmetry": "B1", "allowed_in": "neither Raman nor infrared", "gruneisen_parameter": 1.89, "slope_cm-1_per_GPa": 8.0, "kinetic_energy_and_motion": "B 97%; stretches Pt–B"}, {"frequency_cm-1": 606, "symmetry": "E1", "allowed_in": "Raman and infrared", "gruneisen_parameter": 1.35, "slope_cm-1_per_GPa": 6.1, "kinetic_energy_and_motion": "B 98%; stretches Pt–B"}], "bulk_modulus_GPa": 135, "percent_change_of_axes_for_1_percent_of_volume": {"a": 0.24, "c": 0.52}}, "ground_state": {"method": "r²SCAN", "program": "dft", "energy_above_hull_meV_per_atom": 0, "magnetic_order": "none"}, "notes_on_the_results": {"notes": ["If it's really a metal, free electrons largely hide the infrared lines.", "A separate calculation of its harmonic spectrum, by frozen waves, found no imaginary mode at its own wavevectors."]}, "run_times": {"this_property": ["r²SCAN relaxation in a fixed cell, 7 runs (12 atoms, 567 k-points): from 14 s (2 steps) to 25 s (3 steps) on 16 vCPUs (AMD EPYC), summing to 2.1 min.", "r²SCAN DFPT Γ-point phonons with their ground state, 3 runs (12 atoms, 567 k-points): 20 to 21 min each on 16 vCPUs (AMD EPYC), summing to 61 min.", "Together these used 17 vCPU-hours."]}}